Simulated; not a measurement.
{"material": "ZrO2 with Gd on 6.25% of the cation sites, Si on 3.12% of the cation sites and compensating vacancies on 1.56% of the O sites, stress-free", "series": ["Fluorite oxides with 2 Gd on cation sites, 1 Si on cation sites and 1 anion vacancy, in a cell of 32 formula units, stress-free: the host changes", "ZrO2 with 2 X on cation sites, 1 Si on cation sites and 1 anion vacancy, in a cell of 32 formula units, stress-free: the element X changes", "ZrO2 with 2 Gd on cation sites, 1 X on cation sites and 1 anion vacancy, in a cell of 32 formula units, stress-free: the element X changes", "ZrO2 with 2n Gd on cation sites, n Si on cation sites and n anion vacancies, in a cell of 32 formula units, stress-free: the number n changes"], "method": "Plane-wave PAW DFT in our DFT code, with static nuclei, in a neutral periodic cell of 32 formula units, Zr29Gd2SiO63. Structures were searched with the learned potential PET-MAD, which also proposed the steps, and relaxed on r²SCAN+rVV10's forces at the k-point (¼, ¼, ¼). Values in r²SCAN, PBEsol and LDA are each relaxed again in that functional, on its own lattice, and HSE06's are single points on the r²SCAN+rVV10 structures. Energies, gaps and charges are taken on four k-points that include Γ, after a search for lower electronic states, which also tries spin in the main method, and in the others if the gap is narrow. A gap is between the last filled and the first empty level there, a defect's included. The smooth cutoff is centred at 570 eV, or 510 eV in HSE06. The cell's edges are free and its angles held. The polar phase's long axis is a, its polar and spacer layers alternate along b, and its polar axis is c. Space groups are those of the pure oxides. The starting state was tested for a plateau by relaxing its atoms further, towards 0.001 eV/Å, and then its cell if they moved, and any fall of over 0.5 meV per formula unit was kept. The reversed states and any minimum on a route weren't tested so. The cations are in one fixed quasi-random arrangement. The 4f shell of Gd is held in the core. Coordinations are Hoppe's effective ones, with their weighted bond lengths. The dopants' and vacancies' sites aren't searched again in the reversed state, so it can differ in energy. Uniform reversal is a climbing elastic band on which the rows of anions along c are held in step, as is the ions' net shift along a and b. The atoms are otherwise free. A barrier is its top over the starting state. That top wasn't tested for a second unstable direction, so a lower way may lie beside it. The polarisation is half the charge that a reversal moves along c, by Berry phases. Those phases, and the images' and the reversed state's energies, are at (¼, ¼, ¼). The steepest slope is the field along c at which the band's own path would run downhill throughout. Nothing is relaxed in a field, so it only estimates the intrinsic coercive field. Real films switch by nuclei and moving walls, at lower fields. The free path holds no atoms, and its barrier depends on the cell's size. It was searched with PET-MAD, on which its way between the saddles rests. The other methods have only the saddle that is highest in the main one.", "known_errors": ["The checks against measurements give mean differences, for r²SCAN+rVV10 unless another method is named. Our marks were set beforehand. A value's is in brackets, and changes between compositions or stresses have to be within 50% of their size, with 80% going the right way.", "The polarisation by the tetragonal route, against spontaneous ones inferred from Y-doped HfO2 films: 12% off on 3 values (mark 20%). This met our marks.", "That polarisation, against √3 times the remanent one of (111) HfO2 films with Ce, Y or Zr: 2.1 times as large on 5 values (mark 20%); the changes are 46% off; 2 of 2 go the right way. This missed our marks. A remanent value counts only the part of a film that is polar and switches.", "The steepest slope of a uniform reversal's energy against its polarisation, on the route where it's least, against the coercive fields along c of (111) HfO2 films with Ce, Y or Zr: 7.7 times as large on 5 values (mark 50%). This missed our marks. Films switch by nuclei and moving walls.", "Barriers have no measured values. Other dopants weren't checked, nor the effects of vacancies or strain.", "VASP's r²SCAN+rVV10 differs by 4% on 22 barriers (of 74 meV per formula unit on average).", "In undoped crystals, on 24 barriers (of 106 meV per formula unit on average), the differences from the RPA are 5% for r²SCAN+rVV10, 7% for r²SCAN, 5% for PBEsol, 9% for LDA and 12% for HSE06.", "The free path is searched twice, the second time harder, and the lower sound one is kept. ", "Our DFT code warns that the Berry phases' mesh is coarse, but 2×2×4 k-points changed 15 polarisations by 0.3% at most.", "Another quasi-random arrangement of the dopants changed 48 uniform barriers by 11% on average, and 37 meV per formula unit at most."], "starting_state": {"r²SCAN+rVV10": {"a_b_c_A": [5.274, 5.084, 5.109], "volume_per_cation_site_A3": 34.24, "by_element": {"Gd": {"coordination": 6.7, "bond_A": 2.297, "bader_charge_e": 2.21}, "Zr": {"coordination": 6.5, "bond_A": 2.139, "bader_charge_e": 2.69}, "Si": {"coordination": 4.0, "bond_A": 1.679, "bader_charge_e": 3.3}, "O": {"coordination": 3.2, "bond_A": 2.112, "bader_charge_e": -1.36}}, "mean_anion_shifts_from_fluorite_A": {"tetragonal_along_a": 0.338, "polar_along_c": 0.241, "antipolar_along_c": 0.227}}, "gap_eV": {"r²SCAN+rVV10": 4.12, "HSE06": 5.22}}, "uniform_reversal": {"by the tetragonal structure": {"motion": "The threefold oxygens go back through their fluorite sites, and the same layers end polar.", "barrier_meV_per_formula_unit": {"r²SCAN+rVV10": 37.2, "r²SCAN": 37.4, "PBEsol": 33.8, "LDA": 30.9, "HSE06": 37.0}, "polarisation_uC_per_cm2": {"r²SCAN+rVV10": 41.3, "r²SCAN": 40.1, "PBEsol": 43.0, "LDA": 43.5}, "steepest_slope_as_a_field_there_and_back_MV_per_cm": {"r²SCAN+rVV10": [9.6, 6.1], "r²SCAN": [8.1, 4.7], "PBEsol": [9.1, 6.1], "LDA": [12.5, 9.8]}, "reversed_state's_energy_meV_per_formula_unit": {"r²SCAN+rVV10": 35.6, "r²SCAN": 35.8, "PBEsol": 30.2, "LDA": 29.8}, "r²SCAN+rVV10": {"band": "It began as a straight one by the undistorted tetragonal structure, since a band by way of the relaxed tetragonal minimum was higher.", "note": "A structure on the way lies below both polar states, so they're only metastable against it.", "anions'_mean_travel_against_the_cations_A": 0.452, "effective_charge_of_an_anion_over_that_travel_e": -1.99, "images": {"charge_switched_uC_per_cm2": [0.0, 5.3, 10.7, 17.0, 23.9, 31.6, 41.0, 48.7, 57.2, 65.4, 74.1, 77.6, 82.7], "energy_meV_per_formula_unit": [0.0, 2.8, 7.4, 8.2, 2.5, -7.4, -13.2, -3.4, 13.2, 28.9, 37.1, 36.7, 35.6], "largest_force_left_eV_per_A": 0.06}}, "top": {"r²SCAN+rVV10": {"a_b_c_A": [5.262, 5.097, 5.102], "volume_per_cation_site_A3": 34.21, "by_element": {"Gd": {"coordination": 7.0, "bond_A": 2.32, "bader_charge_e": 2.22}, "Zr": {"coordination": 6.3, "bond_A": 2.134, "bader_charge_e": 2.69}, "Si": {"coordination": 4.6, "bond_A": 1.755, "bader_charge_e": 3.29}, "O": {"coordination": 3.1, "bond_A": 2.115, "bader_charge_e": -1.36}}, "mean_anion_shifts_from_fluorite_A": {"tetragonal_along_a": 0.315, "polar_along_c": -0.159, "antipolar_along_c": -0.145}}, "gap_eV": {"r²SCAN+rVV10": 4.03, "HSE06": 5.13}}}, "with the layers changing roles": {"motion": "The spacer layers turn polar as the polar ones turn into spacers. Halfway is the Pbcn structure, or the tetragonal one where the antipolar shift vanishes.", "no_band_to_a_reversed_state": "In r²SCAN+rVV10 the reversed state relaxed to a structure nearer to the tetragonal phase. It ended 0.19 Å rms from the pure tetragonal phase, with 0 atoms over 0.7 Å from its sites, and 13% of the way to the polar phase."}, "across the cation planes": {"motion": "The threefold oxygens go on through a plane of cations, by the Pbcm structure. That moves charge the opposite way to the other two routes.", "barrier_meV_per_formula_unit": {"r²SCAN+rVV10": 122.1, "r²SCAN": 134.5, "PBEsol": 120.8, "LDA": 117.0, "HSE06": 152.8}, "polarisation_uC_per_cm2": {"r²SCAN+rVV10": 71.8, "r²SCAN": 72.4, "PBEsol": 71.1, "LDA": 72.1}, "steepest_slope_as_a_field_there_and_back_MV_per_cm": {"r²SCAN+rVV10": [15.6, 17.4], "r²SCAN": [16.5, 18.8], "PBEsol": [18.0, 17.7], "LDA": [18.8, 17.2]}, "reversed_state's_energy_meV_per_formula_unit": {"r²SCAN+rVV10": 11.8, "r²SCAN": 10.7, "PBEsol": 10.3, "LDA": 11.5}, "r²SCAN+rVV10": {"anions'_mean_travel_against_the_cations_A": 0.777, "effective_charge_of_an_anion_over_that_travel_e": -2.01, "images": {"charge_switched_uC_per_cm2": [0.0, 7.4, 17.1, 25.5, 35.1, 46.8, 61.3, 75.6, 94.5, 109.8, 118.3, 126.5, 135.8, 143.6], "energy_meV_per_formula_unit": [0.0, 9.4, 31.9, 57.3, 85.8, 103.6, 117.0, 122.1, 111.8, 89.4, 64.9, 37.8, 21.0, 11.8], "largest_force_left_eV_per_A": 0.07}}, "top": {"r²SCAN+rVV10": {"a_b_c_A": [5.282, 5.022, 5.032], "volume_per_cation_site_A3": 33.37, "by_element": {"Gd": {"coordination": 6.9, "bond_A": 2.317, "bader_charge_e": 2.2}, "Zr": {"coordination": 6.2, "bond_A": 2.131, "bader_charge_e": 2.67}, "Si": {"coordination": 4.7, "bond_A": 1.737, "bader_charge_e": 3.3}, "O": {"coordination": 3.0, "bond_A": 2.104, "bader_charge_e": -1.35}}, "mean_anion_shifts_from_fluorite_A": {"tetragonal_along_a": 0.377, "polar_along_c": 0.641, "antipolar_along_c": 0.64}}, "gap_eV": {"r²SCAN+rVV10": 3.92, "HSE06": 5.02}}}}, "easiest_uniform_route": {"r²SCAN+rVV10": "by the tetragonal structure", "r²SCAN": "by the tetragonal structure", "PBEsol": "by the tetragonal structure", "LDA": "by the tetragonal structure", "HSE06": "by the tetragonal structure"}, "lowest_free_path_found": {"search": "PET-MAD relaxed 8 paths, towards 2 reversed states. The one that was kept, by its r²SCAN+rVV10 top, began as the route by the tetragonal structure, taken as a moving front. It has 1 high summit in PET-MAD, of which r²SCAN+rVV10 refined 1.", "barrier_meV_per_formula_unit": {"r²SCAN+rVV10": 35.9, "r²SCAN": 36.0, "PBEsol": 31.2, "LDA": 30.1, "HSE06": 35.1}, "note": "Its rows of oxygen are in step at its top, as at a saddle of uniform reversal, though a single atom can lead the motion there.", "PET-MAD": {"deepest_well_on_the_way_under_both_polar_states_meV_per_formula_unit": 7}, "r²SCAN+rVV10": {"barrier_eV_per_cell": 1.15, "rows_of_oxygen_at_the_top": {"under a fifth of the way": 0, "on their way": 0, "over four fifths of the way": 8}}, "top": {"r²SCAN+rVV10": {"a_b_c_A": [5.271, 5.091, 5.103], "volume_per_cation_site_A3": 34.24, "by_element": {"Gd": {"coordination": 6.9, "bond_A": 2.316, "bader_charge_e": 2.21}, "Zr": {"coordination": 6.4, "bond_A": 2.136, "bader_charge_e": 2.69}, "Si": {"coordination": 4.7, "bond_A": 1.763, "bader_charge_e": 3.29}, "O": {"coordination": 3.2, "bond_A": 2.117, "bader_charge_e": -1.36}}, "mean_anion_shifts_from_fluorite_A": {"tetragonal_along_a": 0.332, "polar_along_c": -0.199, "antipolar_along_c": -0.191}}, "gap_eV": {"r²SCAN+rVV10": 3.98, "HSE06": 5.09}}}, "changes": {"from": "ZrO2, stress-free", "the barrier to uniform reversal by the tetragonal structure, in meV per formula unit": {"r²SCAN+rVV10": -5.0, "r²SCAN": -3.4, "PBEsol": -7.7, "LDA": -8.1, "HSE06": -4.1, "methods_agree_on_the_sign": "yes"}, "the barrier to uniform reversal across the cation planes, in meV per formula unit": {"r²SCAN+rVV10": -7.0, "r²SCAN": -7.9, "PBEsol": -14.0, "LDA": -13.7, "HSE06": -11.0, "methods_agree_on_the_sign": "yes"}, "the barrier on the lowest free path found, in meV per formula unit": {"r²SCAN+rVV10": -6.3, "r²SCAN": -4.8, "PBEsol": -10.4, "LDA": -8.2, "HSE06": -5.8, "methods_agree_on_the_sign": "yes"}, "the polarisation that reverses by the tetragonal structure, in μC/cm²": {"r²SCAN+rVV10": -12.4, "r²SCAN": -11.6, "PBEsol": -11.5, "LDA": -12.9, "methods_agree_on_the_sign": "yes"}, "the polarisation that reverses across the cation planes, in μC/cm²": {"r²SCAN+rVV10": 5.3, "r²SCAN": 4.6, "PBEsol": 4.9, "LDA": 6.0, "methods_agree_on_the_sign": "yes"}}, "r²SCAN+rVV10_structure_at_the_top_by_the_tetragonal_structure": {"cell_A": [[10.524, 0.0, 0.0], [0.0, 10.195, 0.0], [0.0, 0.0, 10.204]], "fractional_positions": {"Gd": "0.0080 0.0029 0.0219; 0.4861 0.4990 0.5185", "Zr": "0.9926 0.0059 0.5284; 0.9972 0.2449 0.2844; 0.0115 0.2451 0.7742; 0.9896 0.5104 0.0129; 0.9834 0.5094 0.5331; 0.0073 0.7437 0.2816; 0.0150 0.7471 0.7767; 0.2583 0.0085 0.2742; 0.2632 0.0028 0.7713; 0.2647 0.2492 0.0144; 0.2422 0.2497 0.5196; 0.2580 0.5072 0.7822; 0.2446 0.7365 0.0401; 0.2357 0.7371 0.5206; 0.4926 0.0034 0.0244; 0.4856 0.0026 0.5259; 0.5143 0.2440 0.2774; 0.5164 0.2387 0.7799; 0.4932 0.5079 0.0294; 0.5166 0.7495 0.2706; 0.5097 0.7404 0.7730; 0.7658 0.0058 0.2772; 0.7652 0.0048 0.7782; 0.7461 0.2399 0.0308; 0.7347 0.2435 0.5327; 0.7617 0.5052 0.2762; 0.7552 0.5042 0.7757; 0.7444 0.7472 0.0249; 0.7353 0.7471 0.5270", "Si": "0.2646 0.4811 0.2744", "O": "0.1480 0.1551 0.1513; 0.1057 0.1239 0.3984; 0.1437 0.1134 0.6422; 0.1304 0.1341 0.8891; 0.1638 0.3760 0.3492; 0.0799 0.3538 0.6184; 0.1516 0.3842 0.9159; 0.1578 0.5777 0.1747; 0.0854 0.6383 0.4253; 0.1371 0.6084 0.6607; 0.1120 0.6307 0.9129; 0.0941 0.8333 0.1277; 0.1707 0.8638 0.3711; 0.0811 0.8524 0.6193; 0.1719 0.8637 0.8768; 0.4005 0.1432 0.1441; 0.3557 0.1276 0.3987; 0.3937 0.1397 0.6462; 0.3699 0.1289 0.8966; 0.3260 0.4093 0.1343; 0.3960 0.3745 0.3613; 0.3222 0.3886 0.6341; 0.4088 0.3777 0.8882; 0.4051 0.6526 0.1364; 0.3234 0.6037 0.3759; 0.3793 0.6447 0.6481; 0.3603 0.6299 0.8989; 0.3287 0.9075 0.1128; 0.4167 0.8875 0.3663; 0.3247 0.9001 0.6106; 0.4259 0.8948 0.8631; 0.6455 0.1113 0.1497; 0.6079 0.1153 0.4016; 0.6406 0.1054 0.6513; 0.6185 0.1098 0.9021; 0.5931 0.3588 0.1257; 0.6635 0.3601 0.3763; 0.5860 0.3455 0.6316; 0.6707 0.3535 0.8769; 0.6510 0.6105 0.1421; 0.6073 0.6208 0.3881; 0.6425 0.6155 0.6505; 0.6066 0.6084 0.8966; 0.5849 0.8535 0.1127; 0.6714 0.8586 0.3659; 0.5733 0.8477 0.6116; 0.6746 0.8476 0.8616; 0.8911 0.1360 0.1573; 0.8590 0.1414 0.4030; 0.8931 0.1394 0.6513; 0.8650 0.1429 0.8982; 0.8670 0.3815 0.1253; 0.9155 0.3991 0.3749; 0.8263 0.3988 0.6185; 0.9190 0.4006 0.8604; 0.8988 0.6323 0.1477; 0.8483 0.6378 0.3967; 0.8880 0.6439 0.6509; 0.8624 0.6321 0.9012; 0.8337 0.8891 0.1230; 0.9251 0.9025 0.3661; 0.8255 0.9054 0.6074; 0.9175 0.8943 0.8556"}}, "run_times": ["tighter r²SCAN+rVV10 relaxations of the phases in our DFT code, 12 runs (95 atoms): 69 to 262 s each on 8 vCPUs (AMD EPYC, Intel Xeon).", "one route's r²SCAN+rVV10 relaxations and elastic bands in our DFT code, with starts and steps from PET-MAD, 4 runs (95 atoms): 1,090 to 2,572 s each on 8 vCPUs (AMD EPYC, Intel Xeon).", "a search for paths with PET-MAD, and its r²SCAN+rVV10 saddles in our DFT code, 2 runs (95 atoms): 826 to 1,280 s each on 16 vCPUs (AMD EPYC, Intel Xeon).", "r²SCAN+rVV10 single points in our DFT code, with a search for lower electronic states and Bader charges (95 atoms): 1,869 s on 8 vCPUs (Intel Xeon).", "the phases, bands and saddle relaxed again in r²SCAN, in our DFT code, with steps from PET-MAD (95 atoms): 1,881 s on 8 vCPUs (Intel Xeon).", "tighter r²SCAN relaxations of the phases in our DFT code (95 atoms): 199 s on 8 vCPUs (Intel Xeon).", "r²SCAN single points in our DFT code, with a search for lower electronic states (95 atoms): 484 s on 8 vCPUs (Intel Xeon).", "the phases, bands and saddle relaxed again in PBEsol, in our DFT code, with steps from PET-MAD (95 atoms): 921 s on 8 vCPUs (Intel Xeon).", "tighter PBEsol relaxations of the phases in our DFT code (95 atoms): 172 s on 8 vCPUs (Intel Xeon).", "PBEsol single points in our DFT code, with a search for lower electronic states (95 atoms): 953 s on 8 vCPUs (Intel Xeon).", "the phases, bands and saddle relaxed again in LDA, in our DFT code, with steps from PET-MAD (95 atoms): 789 s on 8 vCPUs (Intel Xeon).", "tighter LDA relaxations of the phases in our DFT code (95 atoms): 136 s on 8 vCPUs (Intel Xeon).", "LDA single points in our DFT code, with a search for lower electronic states (95 atoms): 965 s on 8 vCPUs (Intel Xeon).", "HSE06 single points in our DFT code, with a search for lower electronic states (95 atoms): 1,322 s on 16 vCPUs (AMD EPYC).", "r²SCAN+rVV10 single points in our DFT code, with a search for lower electronic states and Berry phases (95 atoms): 3,384 s on 8 vCPUs (Intel Xeon).", "r²SCAN single points in our DFT code, with a search for lower electronic states and Berry phases (95 atoms): 1,737 s on 8 vCPUs (Intel Xeon).", "PBEsol single points in our DFT code, with a search for lower electronic states and Berry phases (95 atoms): 721 s on 8 vCPUs (Intel Xeon).", "LDA single points in our DFT code, with a search for lower electronic states and Berry phases (95 atoms): 752 s on 8 vCPUs (Intel Xeon).", "r²SCAN+rVV10 single points in our DFT code, with a search for lower electronic states, 2 runs (95 atoms): 199 to 230 s each on 8 vCPUs (AMD EPYC, Intel Xeon).", "HSE06 single points in our DFT code, with a search for lower electronic states (95 atoms): 13 s on one H100."]}